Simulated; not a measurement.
{"subject": "Diffusion of F as an interstitial, at charge 0, along the Σ9 (221)[1-10] symmetric tilt boundary of Si (diamond)", "series": ["Interstitials diffusing along the Σ9 (221)[1-10] symmetric tilt boundary of Si (diamond), in which the moving element or its charge changes", "Diffusion of F as an interstitial, at charge 0, along grain boundaries of Si (diamond), in which the boundary changes"], "method": "Plane-wave PAW r²SCAN, at a cutoff of 570 eV, with no spin–orbit coupling, zero-point energy, tunnelling or entropy. The periodic cell has 204 sites and one defect, 11.5 Å from its images. Its size is fixed, as are the atoms at its second boundary, 15.5 Å away. The perfect crystal's cell has 216 sites, and meshes that are about as dense. A learned potential proposed the defect's forms and the hops between them, some of several atoms at once, within about 4.5 Å of the boundary. An optimiser of ours then relaxed on r²SCAN's forces the forms that might be lowest, and the forms and saddles of the lowest routes, aiming at 0.03 eV/Å, on 4 k-points and with a Gaussian smearing of 0.01 eV. Hops in which atoms pass from site to site in a ring round the cell were left out. Each relaxed hop was traced from end to end, in steps that move no atom by more than about 0.7 Å, so a short one may have no points but its ends and its top. No frequencies were calculated. Each energy is a single point on 4 k-points, with a search for lower electronic states, extrapolated from a smearing of 0.01 eV. In the hybrids that search is the program's lighter one. The other methods are such single points on r²SCAN's deciding structures, on 4 k-points, scaled to their own volume of Si: HSE06 (510 eV, lengths × 0.999), DD-PBE0 (510 eV, lengths × 1.0024) and PBEsol (510 eV, lengths × 0.9978). Lengths, charges and moments are r²SCAN's. DD-PBE0 is a dielectric-dependent hybrid, whose share of exact exchange, 0.085, is one over r²SCAN's electronic permittivity of the host. Levels are means over the k-points, counted from the perfect crystal's valence edge. One with little share near the defect is the host's. A route is a chain of hops that carries F on without end, at least partly along the named direction, and its migration barrier is its highest point over that defect's lowest form. Each migration barrier counts from the lowest state in its own cell, so where the boundary binds the mover it can have a higher one than the crystal and still carry more.", "known_errors": "In random cases with a gap, a second search, twice as hard and on another potential, changed the easiest direction's value by 0.14 eV on average (10% of the mean value), and by over 0.1 eV in 2 of 12, and the other direction's by 0.05 eV on average (3% of the mean value), and by over 0.1 eV in 1 of 10. In tests, mostly of metals' grain boundaries, a new search in a cell of about twice the area changed the easiest direction's value by 0.15 eV on average (8% of the mean value), and by over 0.1 eV in 7 of 12, and the other direction's by 0.13 eV on average (6% of the mean value), and by over 0.1 eV in 3 of 11. One ordered boundary or interface at 0 K isn't a real one, which is more disordered and has many routes.", "lab_check": "Too few measurements could be compared to pass or fail our migration barriers in semiconductors. The mean error of r²SCAN was 1.39 eV for 5 activation energies of guests in polycrystalline Si, two of them of one guest (51% of their size, with 4 of ours too low). A dopant's measured one includes the cost of forming the defect that carries it, which a migration barrier doesn't. Counted instead from the dopant on its site, as we did only afterwards, As's two values are 30 and 33% too low.", "clean_boundary": {"method": "r²SCAN", "crystal": "diamond", "sigma": 9, "disorientation_deg": 38.94, "energy_J_m2": 0.226, "excess_volume_A": 0.08, "roomiest_hole_radius_A": 2.63, "roomiest_hole_radius_in_the_bulk_A": 2.36, "repeat_in_coincidence_cells": 1, "found_by": "A search of 747 trials on interatomic potentials, ranked by the learned PET-MAD, varied the grains' slide, the boundary's number of atoms and its repeat, at the crystal's composition. r²SCAN relaxed the lowest candidates, and this is the lowest of those that ended soundly, or the simplest that ties with it."}, "gap_of_the_perfect_crystal_eV": {"r²SCAN": 0.77, "HSE06": 1.14, "DD-PBE0": 0.99, "PBEsol": 0.47}, "doubts": ["Some of these results are doubtful; see the notes after them."], "in_the_perfect_crystal": [{"defect": "F as an interstitial", "searched": {"PET-MAD": {"starts": 51, "forms": 2, "paths": 10}, "r²SCAN": {"forms": 2, "paths": 2, "further_tops_looked_at": 6}}, "forms": [{"form": "A", "F": {"neighbours_A": {"Si": [1.75, 1.75]}, "next_atom_beyond_those_A": 3.09, "Voronoi_volume_A3": 20.2, "moment_muB": 0.0}, "levels": {"r²SCAN": {"highest_filled": {"eV": 0.97, "share_near_the_defect": 0.04}, "lowest_empty": {"eV": 0.97, "share_near_the_defect": 0.03}, "cell_moment_muB": 0.33}, "HSE06": {"highest_filled": {"eV": 1.26, "share_near_the_defect": 0.16}, "lowest_empty": {"eV": 1.33, "share_near_the_defect": 0.04}, "cell_moment_muB": 0.5}}, "over_the_lowest_form_eV": {"r²SCAN": 0.0}}, {"form": "B", "F": {"neighbours_A": {"Si": [1.92]}, "next_atom_beyond_those_A": 2.47, "Voronoi_volume_A3": 14.6, "Bader_charge_e": -0.9, "moment_muB": 0.0}, "levels": {"r²SCAN": {"highest_filled": {"eV": -0.11, "share_near_the_defect": 0.09}, "lowest_empty": {"eV": 0.99, "share_near_the_defect": 0.03}}}, "over_the_lowest_form_eV": {"r²SCAN": 0.34}}], "main_hops": [{"hop": 1, "between_forms": ["B", "B"], "atoms_that_move_A": [["F", 0.39]], "F_at_the_top": {"neighbours_A": {"Si": [2.11, 2.4, 2.41, 2.41, 2.71, 2.71, 2.71, 2.82, 2.82, 2.82]}, "next_atom_beyond_those_A": 4.47, "Voronoi_volume_A3": 14.7, "Bader_charge_e": -0.87, "moment_muB": 0.0}, "levels": {"r²SCAN": {"highest_filled": {"eV": -0.12, "share_near_the_defect": 0.07}, "lowest_empty": {"eV": 0.99, "share_near_the_defect": 0.03}}}, "top_over_its_two_ends_eV": {"r²SCAN": [0.0, 0.0]}, "top_over_the_lowest_form_eV": {"r²SCAN": 0.34}}, {"hop": 2, "between_forms": ["A", "B"], "atoms_that_move_A": [["F", 2.03]], "F_at_the_top": {"neighbours_A": {"Si": [1.74]}, "next_atom_beyond_those_A": 2.28, "Voronoi_volume_A3": 15.8, "Bader_charge_e": -0.95, "moment_muB": 0.09}, "levels": {"r²SCAN": {"highest_filled": {"eV": -0.01, "share_near_the_defect": 0.43}, "lowest_empty": {"eV": 0.67, "share_near_the_defect": 0.58}, "cell_moment_muB": 1.0}, "HSE06": {"highest_filled": {"eV": 0.04, "share_near_the_defect": 0.47}, "lowest_empty": {"eV": 1.01, "share_near_the_defect": 0.6}, "cell_moment_muB": 1.0}}, "top_over_its_two_ends_eV": {"r²SCAN": [0.77, 0.43]}, "top_over_the_lowest_form_eV": {"r²SCAN": 0.77}}], "lowest_route_in_any_direction": {"hops_in_a_repeat": 3, "repeat_A": 3.85, "highest_hop": 2, "migration_barrier_eV": {"r²SCAN": 0.77, "HSE06": 0.77, "DD-PBE0": 0.72, "PBEsol": 0.81}}}], "at_the_boundary": [{"defect": "F as an interstitial", "searched": {"PET-MAD": {"starts": 113, "forms": 37, "paths": 409}, "r²SCAN": {"forms": 8, "paths": 10, "further_tops_looked_at": 19}}, "forms": [{"form": "A", "F": {"height_A": 0.58, "neighbours_A": {"Si": [1.71]}, "next_atom_beyond_those_A": 2.81, "Voronoi_volume_A3": 18.0, "moment_muB": 0.03}, "levels": {"r²SCAN": {"highest_filled": {"eV": -0.23, "share_near_the_defect": 0.1}, "lowest_empty": {"eV": 0.22, "share_near_the_defect": 0.27}, "cell_moment_muB": 1.0}, "HSE06": {"highest_filled": {"eV": -0.23, "share_near_the_defect": 0.1}, "lowest_empty": {"eV": 0.51, "share_near_the_defect": 0.28}, "cell_moment_muB": 1.0}}, "over_the_lowest_form_eV": {"r²SCAN": 0.0}}, {"form": "B", "F": {"height_A": 1.1, "neighbours_A": {"Si": [1.73]}, "next_atom_beyond_those_A": 2.72, "Voronoi_volume_A3": 17.9, "moment_muB": 0.02}, "levels": {"r²SCAN": {"highest_filled": {"eV": -0.01, "share_near_the_defect": 0.29}, "lowest_empty": {"eV": 1.1, "share_near_the_defect": 0.02}, "cell_moment_muB": 0.5}, "HSE06": {"highest_filled": {"eV": -0.25, "share_near_the_defect": 0.11}, "lowest_empty": {"eV": 0.3, "share_near_the_defect": 0.32}, "cell_moment_muB": 1.0}}, "over_the_lowest_form_eV": {"r²SCAN": 0.03}}, {"form": "C", "F": {"height_A": 0.72, "neighbours_A": {"Si": [1.74]}, "next_atom_beyond_those_A": 2.35, "Voronoi_volume_A3": 19.5, "moment_muB": 0.08}, "levels": {"r²SCAN": {"highest_filled": {"eV": -0.05, "share_near_the_defect": 0.32}, "lowest_empty": {"eV": 0.51, "share_near_the_defect": 0.45}, "cell_moment_muB": 1.0}}, "over_the_lowest_form_eV": {"r²SCAN": 0.37}}, {"form": "D", "F": {"height_A": 0.63, "neighbours_A": {"Si": [1.67, 2.14]}, "next_atom_beyond_those_A": 2.86, "Voronoi_volume_A3": 19.4, "moment_muB": -0.03}, "host_atoms_well_off_their_sites": 1, "levels": {"r²SCAN": {"highest_filled": {"eV": 0.44, "share_near_the_defect": 0.51}, "lowest_empty": {"eV": 1.03, "share_near_the_defect": 0.15}, "cell_moment_muB": -1.0}}, "over_the_lowest_form_eV": {"r²SCAN": 0.67}}], "main_hops": [{"hop": 1, "between_forms": ["B", "B"], "atoms_that_move_A": [["F", 3.03]], "F_at_the_top": {"height_A": 1.08, "neighbours_A": {"Si": [1.71]}, "next_atom_beyond_those_A": 2.55, "Voronoi_volume_A3": 19.0, "moment_muB": 0.04}, "levels": {"r²SCAN": {"highest_filled": {"eV": -0.14, "share_near_the_defect": 0.4}, "lowest_empty": {"eV": 0.11, "share_near_the_defect": 0.54}, "cell_moment_muB": 1.0}, "HSE06": {"highest_filled": {"eV": -0.14, "share_near_the_defect": 0.39}, "lowest_empty": {"eV": 0.38, "share_near_the_defect": 0.58}, "cell_moment_muB": 1.0}}, "top_over_its_two_ends_eV": {"r²SCAN": [0.23, 0.23]}, "top_over_the_lowest_form_eV": {"r²SCAN": 0.26}}, {"hop": 2, "between_forms": ["A", "B"], "atoms_that_move_A": [["F", 0.72]], "F_at_the_top": {"height_A": 0.83, "neighbours_A": {"Si": [2.44, 2.55, 2.58, 2.75, 2.75, 2.9, 2.92, 3.07]}, "next_atom_beyond_those_A": 3.14, "Voronoi_volume_A3": 18.5, "Bader_charge_e": -0.82, "moment_muB": 0.0}, "levels": {"r²SCAN": {"highest_filled": {"eV": -0.22, "share_near_the_defect": 0.12}, "lowest_empty": {"eV": 1.09, "share_near_the_defect": 0.01}}, "HSE06": {"highest_filled": {"eV": -0.2, "share_near_the_defect": 0.12}, "lowest_empty": {"eV": 1.46, "share_near_the_defect": 0.01}}}, "top_over_its_two_ends_eV": {"r²SCAN": [0.3, 0.27]}, "top_over_the_lowest_form_eV": {"r²SCAN": 0.3}}, {"hop": 3, "between_forms": ["A", "C"], "atoms_that_move_A": [["Si", 0.81]], "Si_at_the_top": {"height_A": 1.37, "neighbours_A": {"F": [1.92], "Si": [2.32, 2.32, 2.34, 2.63]}, "next_atom_beyond_those_A": 3.71, "Voronoi_volume_A3": 16.6, "moment_muB": 0.2}, "levels": {"r²SCAN": {"highest_filled": {"eV": 0.15, "share_near_the_defect": 0.48}, "lowest_empty": {"eV": 0.78, "share_near_the_defect": 0.49}, "cell_moment_muB": 1.0}}, "top_over_its_two_ends_eV": {"r²SCAN": [0.43, 0.06]}, "top_over_the_lowest_form_eV": {"r²SCAN": 0.43}}, {"hop": 4, "between_forms": ["D", "C"], "atoms_that_move_A": [["F", 2.98], ["Si", 0.85]], "F_at_the_top": {"height_A": 0.81, "neighbours_A": {"Si": [1.69]}, "next_atom_beyond_those_A": 2.55, "Voronoi_volume_A3": 17.8, "moment_muB": 0.06}, "levels": {"r²SCAN": {"highest_filled": {"eV": 0.11, "share_near_the_defect": 0.62}, "lowest_empty": {"eV": 0.86, "share_near_the_defect": 0.53}, "cell_moment_muB": 1.0}, "HSE06": {"highest_filled": {"eV": 0.21, "share_near_the_defect": 0.64}, "lowest_empty": {"eV": 1.22, "share_near_the_defect": 0.53}, "cell_moment_muB": 1.0}}, "top_over_its_two_ends_eV": {"r²SCAN": [0.47, 0.76]}, "top_over_the_lowest_form_eV": {"r²SCAN": 1.14}}, {"hop": 5, "between_forms": ["D", "A"], "atoms_that_move_A": [["F", 2.57], ["Si", 0.95]], "F_at_the_top": {"height_A": 0.13, "neighbours_A": {"Si": [1.69]}, "next_atom_beyond_those_A": 2.55, "Voronoi_volume_A3": 17.6, "moment_muB": 0.06}, "levels": {"r²SCAN": {"highest_filled": {"eV": 0.06, "share_near_the_defect": 0.61}, "lowest_empty": {"eV": 0.87, "share_near_the_defect": 0.49}, "cell_moment_muB": 1.0}, "HSE06": {"highest_filled": {"eV": 0.16, "share_near_the_defect": 0.62}, "lowest_empty": {"eV": 1.24, "share_near_the_defect": 0.49}, "cell_moment_muB": 1.0}}, "top_over_its_two_ends_eV": {"r²SCAN": [0.49, 1.15]}, "top_over_the_lowest_form_eV": {"r²SCAN": 1.15}}], "lowest_route_along_[1-10]": {"hops_in_a_repeat": 3, "repeat_A": {"[1-10]": 3.85, "[11-4]": 0.0}, "highest_hop": 2, "migration_barrier_eV": {"r²SCAN": 0.3, "HSE06": 0.47, "DD-PBE0": 0.29, "PBEsol": 0.24}}, "lowest_route_along_[11-4]": {"hops_in_a_repeat": 6, "repeat_A": {"[1-10]": 0.0, "[11-4]": 11.55}, "highest_hop": 5, "migration_barrier_eV": {"r²SCAN": 1.15, "HSE06": 1.14, "DD-PBE0": 1.11, "PBEsol": 1.17}}}], "result": {"in the perfect crystal": {"migration_barrier_eV": {"r²SCAN": 0.77, "HSE06": 0.77, "DD-PBE0": 0.72, "PBEsol": 0.81}}, "along [1-10]": {"migration_barrier_eV": {"r²SCAN": 0.3, "HSE06": 0.47, "DD-PBE0": 0.29, "PBEsol": 0.24}}, "along [11-4]": {"migration_barrier_eV": {"r²SCAN": 1.15, "HSE06": 1.14, "DD-PBE0": 1.11, "PBEsol": 1.17}}, "segregation_energy_eV_negative_if_bound": {"r²SCAN": -0.7, "HSE06": -0.68, "DD-PBE0": -0.66, "PBEsol": -0.59}, "easiest_top_over_the_lowest_state_in_the_perfect_crystal_eV": {"r²SCAN": -0.4, "HSE06": -0.2, "DD-PBE0": -0.37, "PBEsol": -0.36}, "easiest_direction_less_the_perfect_crystal_eV": {"r²SCAN": -0.47, "HSE06": -0.3, "DD-PBE0": -0.43, "PBEsol": -0.57}, "agreement": "The methods agree on the sign. In r²SCAN, HSE06, DD-PBE0 and PBEsol the migration barrier is lower along the boundary. They span 0.27 eV, or 47% of the largest.", "with_the_segregation_energy_counted": {"about": "That difference plus the segregation energy is the change in the activation energy of the flux that this defect carries, while it's dilute and in equilibrium with the perfect crystal. A strongly bound one soon fills its sites, and then gains less. Another defect may carry more.", "easiest_direction_less_the_perfect_crystal_eV": {"r²SCAN": -1.17, "HSE06": -0.98, "DD-PBE0": -1.09, "PBEsol": -1.17}, "agreement": "The methods agree on the sign. In r²SCAN, HSE06, DD-PBE0 and PBEsol that flux has a lower activation energy along the boundary. They span 0.19 eV, or 16% of the largest."}, "log10_rates": {"about": "The common logarithm of (kT/h) exp(−E/kT), per second, with that migration barrier as E. The prefactor is assumed, and entropies and correlation are left out, so it may be off by a few powers of ten. It's for a defect that is already there.", "at_400_C": {"easiest direction": {"r²SCAN": 10.9, "HSE06": 9.6, "DD-PBE0": 11.0, "PBEsol": 11.4, "spread": 1.8}, "perfect crystal": {"r²SCAN": 7.4, "HSE06": 7.4, "DD-PBE0": 7.8, "PBEsol": 7.1, "spread": 0.7}}, "at_1000_C": {"easiest direction": {"r²SCAN": 12.2, "HSE06": 11.6, "DD-PBE0": 12.3, "PBEsol": 12.5, "spread": 0.9}, "perfect crystal": {"r²SCAN": 10.4, "HSE06": 10.4, "DD-PBE0": 10.6, "PBEsol": 10.2, "spread": 0.4}}}}, "structures": {"of": "F as an interstitial, at the boundary, relaxed in r²SCAN", "cell_A": [[11.549, 0.0, 0.0], [0.0, 11.549, 0.0], [0.0, 0.0, 31.0026]], "boundary_at_z_A": 15.5, "symbols": "Si Si Si Si Si Si Si Si Si Si Si Si Si Si Si Si Si Si Si Si Si Si Si Si Si Si Si Si Si Si Si Si Si Si Si Si Si Si Si Si Si Si Si Si Si Si Si Si Si Si Si Si Si Si Si Si Si Si Si Si Si Si Si Si Si Si Si Si Si Si Si Si Si Si Si Si Si Si Si Si Si Si Si Si Si Si Si Si Si Si Si Si Si Si Si Si Si Si Si Si Si Si Si Si Si Si Si Si Si Si Si Si Si Si Si Si Si Si Si Si Si Si Si Si Si Si Si Si Si Si Si Si Si Si Si Si Si Si Si Si Si Si Si Si Si Si Si Si Si Si Si Si Si Si Si Si Si Si Si Si Si Si Si Si Si Si Si Si Si Si Si Si Si Si Si Si Si Si Si Si Si Si Si Si Si Si Si Si Si Si Si Si Si Si Si Si Si Si Si Si Si Si Si Si F", "lowest_form_A": [[2.89, 6.93, 0.26], [0.96, 5.62, 0.68], [0.96, 10.05, 1.24], [2.89, 8.79, 1.65], [2.89, 3.01, 29.35], [0.96, 4.27, 29.76], [0.96, 11.39, 30.32], [2.89, 1.16, 30.74], [6.74, 6.93, 0.26], [4.81, 5.62, 0.68], [4.81, 10.05, 1.24], [6.74, 8.79, 1.65], [6.74, 3.01, 29.35], [4.81, 4.27, 29.76], [4.81, 11.39, 30.32], [6.74, 1.16, 30.74], [10.59, 6.93, 0.26], [8.66, 5.62, 0.68], [8.66, 10.05, 1.24], [10.59, 8.79, 1.65], [10.59, 3.01, 29.35], [8.66, 4.27, 29.76], [8.66, 11.39, 30.32], [10.59, 1.16, 30.74], [2.89, 1.53, 2.1], [0.96, 0.33, 2.7], [0.96, 4.83, 2.9], [2.89, 3.54, 3.33], [2.89, 8.04, 3.89], [0.96, 6.74, 4.31], [0.96, 11.21, 4.92], [2.89, 9.93, 5.3], [2.89, 2.88, 5.64], [0.96, 1.62, 6.2], [0.96, 6.08, 6.59], [2.89, 4.78, 7.03], [2.89, 9.29, 7.54], [0.96, 8.01, 7.95], [0.96, 0.97, 8.48], [2.89, 11.22, 8.9], [2.89, 4.12, 9.31], [0.96, 2.87, 9.88], [0.96, 7.37, 10.19], [2.89, 6.08, 10.6], [2.89, 10.56, 11.17], [0.96, 9.26, 11.6], [0.97, 2.22, 12.19], [2.89, 0.89, 12.6], [2.89, 5.42, 12.82], [0.94, 4.23, 13.42], [0.95, 8.49, 13.83], [2.89, 7.25, 14.26], [2.89, -0.03, 14.79], [0.93, 10.33, 15.24], [0.93, 4.63, 15.78], [2.89, 5.91, 16.19], [2.89, 1.78, 16.3], [0.94, 2.75, 17.18], [0.96, 10.04, 17.59], [2.89, 11.26, 18.15], [2.89, 6.73, 18.4], [0.97, 8.02, 18.84], [0.96, 3.51, 19.41], [2.89, 4.82, 19.81], [2.89, 0.36, 20.38], [0.96, 1.62, 20.81], [0.96, 8.67, 21.14], [2.89, 9.93, 21.68], [2.89, 5.47, 22.09], [0.96, 6.77, 22.53], [0.96, 2.25, 23.06], [2.89, 3.54, 23.45], [2.89, 10.58, 23.96], [0.96, 0.32, 24.42], [0.96, 7.41, 24.81], [2.89, 8.67, 25.36], [2.89, 4.17, 25.7], [0.96, 5.45, 26.08], [0.96, 0.97, 26.69], [2.89, 2.28, 27.11], [2.89, 9.32, 27.66], [0.96, 10.61, 28.1], [0.96, 6.1, 28.3], [2.89, 7.31, 28.9], [6.74, 1.53, 2.1], [4.81, 0.33, 2.7], [4.81, 4.83, 2.9], [6.74, 3.54, 3.33], [6.74, 8.04, 3.89], [4.81, 6.74, 4.31], [4.81, 11.21, 4.92], [6.74, 9.93, 5.3], [6.74, 2.88, 5.63], [4.81, 1.62, 6.2], [4.81, 6.08, 6.59], [6.74, 4.78, 7.02], [6.74, 9.29, 7.55], [4.81, 8.01, 7.95], [4.81, 0.97, 8.48], [6.74, 11.22, 8.91], [6.73, 4.12, 9.3], [4.81, 2.87, 9.88], [4.81, 7.37, 10.19], [6.74, 6.09, 10.57], [6.74, 10.57, 11.18], [4.81, 9.26, 11.6], [4.8, 2.22, 12.19], [6.74, 0.92, 12.59], [6.75, 5.43, 12.78], [4.83, 4.24, 13.42], [4.82, 8.49, 13.83], [6.76, 7.25, 14.24], [6.74, 0.15, 14.81], [4.85, 10.33, 15.24], [4.85, 4.63, 15.78], [6.76, 5.94, 16.19], [6.75, 1.5, 16.74], [4.84, 2.75, 17.18], [4.82, 10.04, 17.59], [6.75, 11.22, 18.2], [6.74, 6.73, 18.41], [4.81, 8.02, 18.84], [4.81, 3.51, 19.41], [6.74, 4.82, 19.81], [6.74, 0.34, 20.42], [4.82, 1.62, 20.81], [4.81, 8.67, 21.14], [6.74, 9.93, 21.7], [6.74, 5.47, 22.08], [4.81, 6.77, 22.53], [4.81, 2.25, 23.06], [6.74, 3.54, 23.45], [6.74, 10.57, 23.98], [4.81, 0.32, 24.42], [4.81, 7.41, 24.81], [6.74, 8.67, 25.37], [6.74, 4.17, 25.7], [4.81, 5.45, 26.08], [4.81, 0.97, 26.69], [6.74, 2.28, 27.11], [6.74, 9.32, 27.67], [4.81, 10.61, 28.1], [4.81, 6.1, 28.3], [6.74, 7.31, 28.91], [10.59, 1.53, 2.1], [8.66, 0.32, 2.7], [8.66, 4.83, 2.9], [10.59, 3.54, 3.33], [10.59, 8.04, 3.89], [8.66, 6.74, 4.31], [8.66, 11.21, 4.92], [10.59, 9.93, 5.3], [10.59, 2.88, 5.63], [8.66, 1.62, 6.2], [8.66, 6.08, 6.59], [10.59, 4.78, 7.02], [10.59, 9.29, 7.55], [8.66, 8.01, 7.94], [8.66, 0.97, 8.48], [10.59, 11.22, 8.91], [10.59, 4.12, 9.3], [8.66, 2.87, 9.87], [8.66, 7.38, 10.18], [10.58, 6.09, 10.57], [10.59, 10.57, 11.18], [8.66, 9.27, 11.59], [8.66, 2.21, 12.17], [10.59, 0.92, 12.59], [10.58, 5.42, 12.79], [8.66, 4.22, 13.4], [8.66, 8.53, 13.84], [10.57, 7.25, 14.24], [10.59, 0.15, 14.81], [8.66, 10.38, 15.24], [8.66, 4.61, 15.76], [10.57, 5.94, 16.19], [10.58, 1.5, 16.74], [8.66, 2.76, 17.15], [8.66, 10.01, 17.59], [10.58, 11.22, 18.2], [10.59, 6.73, 18.4], [8.66, 8.02, 18.85], [8.66, 3.52, 19.39], [10.59, 4.82, 19.81], [10.59, 0.34, 20.42], [8.66, 1.63, 20.81], [8.66, 8.67, 21.14], [10.59, 9.93, 21.7], [10.59, 5.47, 22.08], [8.66, 6.76, 22.53], [8.66, 2.25, 23.05], [10.59, 3.54, 23.45], [10.59, 10.57, 23.98], [8.66, 0.32, 24.42], [8.66, 7.41, 24.81], [10.59, 8.67, 25.37], [10.59, 4.17, 25.7], [8.66, 5.45, 26.08], [8.66, 0.97, 26.69], [10.59, 2.28, 27.11], [10.59, 9.32, 27.67], [8.66, 10.61, 28.1], [8.66, 6.1, 28.3], [10.59, 7.31, 28.91], [2.89, 2.79, 14.93]], "top_of_the_easiest_route_A": [[2.89, 6.93, 0.26], [0.96, 5.62, 0.68], [0.96, 10.05, 1.24], [2.89, 8.79, 1.65], [2.89, 3.01, 29.35], [0.96, 4.27, 29.76], [0.96, 11.39, 30.32], [2.89, 1.16, 30.74], [6.74, 6.93, 0.26], [4.81, 5.62, 0.68], [4.81, 10.05, 1.24], [6.74, 8.79, 1.65], [6.74, 3.01, 29.35], [4.81, 4.27, 29.76], [4.81, 11.39, 30.32], [6.74, 1.16, 30.74], [10.59, 6.93, 0.26], [8.66, 5.62, 0.68], [8.66, 10.05, 1.24], [10.59, 8.79, 1.65], [10.59, 3.01, 29.35], [8.66, 4.27, 29.76], [8.66, 11.39, 30.32], [10.59, 1.16, 30.74], [2.89, 1.53, 2.1], [0.96, 0.33, 2.7], [0.96, 4.83, 2.91], [2.89, 3.54, 3.33], [2.89, 8.04, 3.89], [0.96, 6.74, 4.31], [0.96, 11.22, 4.92], [2.89, 9.93, 5.3], [2.89, 2.88, 5.64], [0.96, 1.63, 6.2], [0.96, 6.08, 6.59], [2.89, 4.78, 7.03], [2.89, 9.3, 7.55], [0.96, 8.01, 7.95], [0.97, 0.98, 8.48], [2.88, 11.22, 8.91], [2.89, 4.14, 9.31], [0.96, 2.88, 9.88], [0.96, 7.38, 10.2], [2.88, 6.1, 10.59], [2.89, 10.58, 11.19], [0.96, 9.27, 11.61], [0.97, 2.23, 12.18], [2.88, 0.93, 12.61], [2.89, 5.43, 12.81], [0.98, 4.21, 13.44], [0.95, 8.51, 13.85], [2.88, 7.26, 14.26], [2.89, 0.1, 14.8], [0.96, 10.36, 15.24], [0.96, 4.62, 15.77], [2.89, 5.92, 16.19], [2.88, 1.54, 16.63], [0.96, 2.76, 17.14], [0.98, 10.03, 17.6], [2.89, 11.28, 18.16], [2.88, 6.72, 18.4], [0.97, 8.02, 18.84], [0.96, 3.5, 19.39], [2.89, 4.81, 19.8], [2.88, 0.33, 20.4], [0.97, 1.61, 20.81], [0.96, 8.66, 21.14], [2.89, 9.92, 21.69], [2.89, 5.46, 22.08], [0.96, 6.76, 22.52], [0.96, 2.24, 23.05], [2.89, 3.53, 23.45], [2.89, 10.57, 23.97], [0.96, 0.32, 24.42], [0.96, 7.41, 24.8], [2.89, 8.66, 25.37], [2.89, 4.16, 25.69], [0.96, 5.44, 26.08], [0.96, 0.97, 26.69], [2.89, 2.27, 27.11], [2.89, 9.31, 27.67], [0.96, 10.61, 28.1], [0.96, 6.1, 28.3], [2.89, 7.31, 28.91], [6.74, 1.53, 2.1], [4.81, 0.33, 2.7], [4.81, 4.83, 2.9], [6.74, 3.54, 3.33], [6.74, 8.04, 3.89], [4.81, 6.74, 4.31], [4.81, 11.22, 4.92], [6.74, 9.93, 5.31], [6.74, 2.88, 5.63], [4.81, 1.63, 6.2], [4.81, 6.08, 6.59], [6.74, 4.79, 7.03], [6.74, 9.3, 7.55], [4.81, 8.01, 7.95], [4.81, 0.98, 8.48], [6.73, 11.23, 8.92], [6.74, 4.14, 9.3], [4.81, 2.88, 9.88], [4.82, 7.38, 10.2], [6.74, 6.1, 10.59], [6.74, 10.57, 11.19], [4.81, 9.27, 11.61], [4.81, 2.23, 12.18], [6.73, 0.93, 12.6], [6.72, 5.41, 12.8], [4.78, 4.21, 13.45], [4.82, 8.51, 13.85], [6.74, 7.25, 14.24], [6.73, 0.14, 14.82], [4.81, 10.36, 15.24], [4.82, 4.62, 15.77], [6.74, 5.93, 16.19], [6.73, 1.5, 16.74], [4.81, 2.76, 17.15], [4.8, 10.03, 17.6], [6.74, 11.22, 18.2], [6.74, 6.72, 18.4], [4.81, 8.02, 18.84], [4.81, 3.5, 19.39], [6.74, 4.81, 19.81], [6.73, 0.33, 20.41], [4.81, 1.61, 20.81], [4.81, 8.66, 21.14], [6.74, 9.92, 21.7], [6.74, 5.46, 22.08], [4.81, 6.76, 22.52], [4.81, 2.24, 23.05], [6.74, 3.53, 23.45], [6.74, 10.57, 23.98], [4.81, 0.32, 24.42], [4.81, 7.41, 24.8], [6.74, 8.66, 25.37], [6.74, 4.16, 25.69], [4.81, 5.44, 26.08], [4.81, 0.97, 26.69], [6.74, 2.27, 27.11], [6.74, 9.32, 27.67], [4.81, 10.61, 28.1], [4.81, 6.1, 28.3], [6.74, 7.31, 28.91], [10.59, 1.53, 2.1], [8.66, 0.33, 2.7], [8.66, 4.83, 2.9], [10.59, 3.54, 3.33], [10.59, 8.04, 3.89], [8.66, 6.74, 4.31], [8.66, 11.22, 4.92], [10.58, 9.93, 5.31], [10.59, 2.88, 5.63], [8.66, 1.63, 6.2], [8.66, 6.08, 6.58], [10.58, 4.79, 7.03], [10.59, 9.3, 7.55], [8.66, 8.02, 7.95], [8.66, 0.98, 8.48], [10.59, 11.23, 8.92], [10.59, 4.14, 9.3], [8.66, 2.88, 9.87], [8.66, 7.38, 10.19], [10.58, 6.1, 10.59], [10.59, 10.57, 11.19], [8.66, 9.27, 11.6], [8.66, 2.23, 12.18], [10.59, 0.93, 12.6], [10.61, 5.42, 12.8], [8.66, 4.24, 13.4], [8.66, 8.52, 13.84], [10.57, 7.25, 14.25], [10.59, 0.14, 14.82], [8.66, 10.38, 15.23], [8.66, 4.62, 15.76], [10.59, 5.93, 16.19], [10.58, 1.5, 16.74], [8.66, 2.76, 17.14], [8.66, 10.01, 17.6], [10.59, 11.22, 18.2], [10.58, 6.72, 18.4], [8.66, 8.02, 18.84], [8.66, 3.5, 19.39], [10.59, 4.81, 19.81], [10.58, 0.33, 20.41], [8.66, 1.62, 20.8], [8.66, 8.67, 21.14], [10.59, 9.92, 21.7], [10.58, 5.46, 22.08], [8.66, 6.76, 22.53], [8.66, 2.25, 23.05], [10.59, 3.53, 23.45], [10.59, 10.57, 23.98], [8.66, 0.32, 24.42], [8.66, 7.41, 24.8], [10.59, 8.66, 25.37], [10.58, 4.16, 25.69], [8.66, 5.44, 26.08], [8.66, 0.97, 26.69], [10.59, 2.27, 27.11], [10.59, 9.32, 27.67], [8.66, 10.61, 28.1], [8.66, 6.1, 28.3], [10.59, 7.31, 28.91], [2.9, 3.0, 14.67]]}, "notes_on_the_results": {"doubts": ["For F as an interstitial, at the boundary: in r²SCAN, HSE06, DD-PBE0 and PBEsol, its highest point along [1-10] has an electron or hole that is spread over the host, so the defect's own charge there isn't the cell's, and its energy depends on the cell's size.", "For F as an interstitial, in the perfect crystal: in r²SCAN, HSE06, DD-PBE0 and PBEsol, its lowest form has a filled level above the crystal's conduction edge, so the defect's own charge there may not be the cell's.", "For F as an interstitial, in the perfect crystal: in DD-PBE0, the program doubts its electronic state at its lowest form."]}, "run_times": ["search for forms and paths on the learned potential PET-MAD (205 atoms): 5,698 s on 16 vCPUs (AMD EPYC).", "r²SCAN relaxations of forms, paths and saddles in the DFT code, 15 runs (205 atoms): 28 to 311 s each on one H100.", "search for forms and paths on the learned potential PET-MAD, 17 runs (205 to 217 atoms): 4 to 2,507 s each on 8 vCPUs (AMD EPYC, Intel Xeon).", "force constants on the learned potential PET-MAD, from which DFT's optimiser starts, 4 runs (205 atoms): 58 to 124 s each on 8 vCPUs (AMD EPYC, Intel Xeon).", "r²SCAN single point, with a search for lower electronic states, in the DFT code, 9 runs (205 atoms): 35 to 57 s each on one H100.", "HSE06 stresses of the perfect crystal, for its lattice, in the DFT code (2 atoms): 7 s on 16 vCPUs (AMD EPYC).", "HSE06 single point, with a search for lower electronic states, in the DFT code, 8 runs (205 to 217 atoms): 51 to 82 s each on one H100.", "r²SCAN electronic permittivity of the perfect crystal (2 atoms): 3 s on 16 vCPUs (AMD EPYC).", "DD-PBE0 stresses of the perfect crystal, for its lattice, in the DFT code (2 atoms): 12 s on 16 vCPUs (AMD EPYC).", "DD-PBE0 single point, with a search for lower electronic states, in the DFT code, 8 runs (205 to 217 atoms): 59 to 107 s each on one H100.", "PBEsol stresses of the perfect crystal, for its lattice, in the DFT code (2 atoms): 3 s on 16 vCPUs (AMD EPYC).", "PBEsol single point, with a search for lower electronic states, in the DFT code, 7 runs (205 to 216 atoms): 14 to 31 s each on one H100.", "r²SCAN single point, with a search for lower electronic states, in the DFT code, in which at least one calculation stopped for want of memory, 2 runs: 536 to 612 s each on 16 vCPUs (Intel Xeon 6975P-C).", "r²SCAN single point, with a search for lower electronic states, in the DFT code, 2 runs (204 to 216 atoms): 316 to 373 s each on 32 vCPUs (Intel Xeon 6975P-C).", "HSE06 single point, with a search for lower electronic states, in the DFT code (204 atoms): 2,239 s on 32 vCPUs (AMD EPYC 9755).", "DD-PBE0 single point, with a search for lower electronic states, in the DFT code (204 atoms): 2,679 s on 32 vCPUs (AMD EPYC 9755).", "PBEsol single point, with a search for lower electronic states, in the DFT code, 3 runs (204 to 217 atoms): 451 to 655 s each on 16 vCPUs (AMD EPYC 9755, Intel Xeon 6975P-C).", "r²SCAN band edges of the perfect crystal (2 atoms): 3 s on 16 vCPUs (AMD EPYC).", "HSE06 band edges of the perfect crystal (2 atoms): 4 s on 16 vCPUs (AMD EPYC).", "DD-PBE0 band edges of the perfect crystal (2 atoms): 6 s on 16 vCPUs (AMD EPYC).", "PBEsol band edges of the perfect crystal (2 atoms): 3 s on 16 vCPUs (AMD EPYC).", "r²SCAN relaxations of forms, paths and saddles in the DFT code, 5 runs (217 atoms): 297 to 2,431 s each on 16 vCPUs (AMD EPYC 9755, Intel Xeon 6975P-C, Intel Xeon Platinum 8488C).", "r²SCAN relaxations of forms, paths and saddles in the DFT code, in which at least one calculation stopped for want of memory, 3 runs: 773 to 3,488 s each on 16 vCPUs (AMD EPYC 9755, Intel Xeon Platinum 8375C, Intel Xeon Platinum 8488C).", "r²SCAN relaxations of forms, paths and saddles in the DFT code, 3 runs (217 atoms): 402 to 1,936 s each on 32 vCPUs (AMD EPYC 9755).", "r²SCAN single point, with a search for lower electronic states, in the DFT code, 4 runs (217 atoms): 1,152 to 2,534 s each on 16 vCPUs (AMD EPYC 9755, Intel Xeon 6975P-C, Intel Xeon Platinum 8259CL).", "HSE06 single point, with a search for lower electronic states, in the DFT code (216 atoms): 42 s on one H200.", "DD-PBE0 single point, with a search for lower electronic states, in the DFT code (216 atoms): 54 s on one H200."]}